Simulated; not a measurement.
{"formula": "FeRh3", "space_group": "Cmmm", "property": "magnetocrystalline anisotropy and orbital moments", "method": {"name": "r²SCAN with spin–orbit coupling, in the projected form, by second variation, summed by tetrahedra", "program": "dft", "known_error": "On 20 ferromagnetic metals in our tests, given their measured structures and orders, it had the measured easy direction for 16 and the anisotropy constant within a factor of two for 10, but another order can reverse its sign. r²SCAN has no unique form for spins that can tilt. On 60 random magnets with small cells, in the DFT code but with smearing, older PAW data and coarser k-meshes, the spin–orbit part in its multicollinear form, which we trust less, differed from the projected form's by a median of 21%, and had the other sign for 6. In the projected form, second variation came within 10% of self-consistent runs for 56 of the 58 of those that had both."}, "notes": ["The anisotropy is for 0 K, and includes the dipolar energy. We haven't tested the orbital moments against measurements.", "An element's sites are numbered as they come in the structure.", "The remaining notes are on the crystal's structure and ground state.", "r²SCAN puts the magnetic metals Cr, Fe and Co too low in energy beside many of their compounds, so one that has been made can seem unstable, most of all where that element is among its competing phases.", "r²SCAN can give a metal moments that are too large, or that the real one lacks, and can choose the wrong order."], "caution": "The crystal's structure or ground state is in some doubt; see the notes after the results.", "values": {"anisotropy_constant_MJ_per_m3": 0.56, "anisotropy_energy_meV_per_magnetic_atom": 0.19, "easy_axis": "a", "hard_axis": "b", "direction_is_clear_of_the_k_point_error": true, "orbital_moments_μB": {"spins along a": {"Fe": 0.068, "Rh1": 0.004}, "spins along c": {"Fe": 0.06, "Rh1": -0.01}}}, "structure": {"cell": {"a": 5.374, "b": 7.434, "c": 2.695}, "sites": [["Fe", "2a", 0, 0, 0], ["Rh", "2b", 0.5, 0, 0], ["Rh", "4f", 0.25, 0.25, 0.5]], "relaxed_in": "r²SCAN", "starting_structure": "a calculated one from the Alexandria database"}, "ground_state": {"method": "r²SCAN", "program": "dft", "energy_above_hull_meV_per_atom": 26, "magnetic_order": "antiferromagnetic"}, "notes_on_the_results": {"notes": ["In the calculated order, spins are parallel out to 2.69 Å, and opposed in all of the Fe–Fe pairs at 4.59 Å and in all at 5.32 Å. The real crystal's pattern can be another.", "Spin–orbit coupling is added to the collinear state by second variation. In r²SCAN the spin moments within atomic spheres are Fe ±3.35, Rh1 ±0.05 μB.", "The easiest direction is a. Spins along c cost 0.187 meV per magnetic atom more, and along b, the hardest, 0.329. The barrier between the first two is K = 0.56 MJ/m³, to within about 0.06 from the k-points and how they are summed.", "In meV per magnetic atom, the energy along c less that along a is made of +0.247 from spin–orbit coupling in second variation with smearing, +0.023 from removing the smearing and −0.083 from the dipolar fields between the atoms (without a sample's shape). Half the change in each element's spin–orbit energy is Fe +0.127, Rh +0.135. That splits what two elements cause together equally between them, and would add up to the first part if second order were exact.", "Orbital moments are means over a site's atoms, projected on orthogonalised (Löwdin) atomic orbitals, in second variation, and positive where parallel to the atom's spin.", "The dipolar part is summed over the spin density of the run without spin–orbit coupling. It leaves out each atom's field on itself, taking an atom to be all the points that lie nearest to it. With touching spheres as the atoms, it would be −0.082 meV per magnetic atom, in place of −0.083.", "In its projected form, r²SCAN sees the spin density only along the direction that is being tested, so a tilt of the spins away from that direction has no exchange field.", "The finest k-mesh has 3,072 points. The directions' energies are summed on it by tetrahedra, which have no smearing but converge more slowly with the k-mesh. The density, the spin and orbital moments and the elements' shares have a Gaussian smearing of 0.1 eV. The PAW data and the cutoff, of 561 eV, are the defaults of the DFT code.", "The remaining notes are on the crystal's structure and ground state.", "Another structure of this formula, one from the Materials Project in space group P6_3/mmc, lies 6 meV per atom below the crystal."]}, "run_times": {"this_property": ["r²SCAN single point (8 atoms, 384 k-points, spin-polarised): 35 s on 4 vCPUs (Intel Xeon).", "NumPy and SciPy, dipolar sum over the spin density: 4 s on 4 vCPUs (Intel Xeon).", "r²SCAN single point with force-theorem magnetic anisotropy, continued from the converged state (8 atoms, 384 k-points, 3,072-point k-mesh for the non-self-consistent bands, spin-polarised): 5.4 min on 4 vCPUs (Intel Xeon).", "Together these used 24 vCPU-minutes."]}}